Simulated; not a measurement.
{"material": "amorphous Hf₀.₇Al₀.₃O₁.₈₅ on GaAs", "family": "amorphous insulators on silicon, germanium and other cubic channels", "design": {"channel": "GaAs", "host": "Hf", "guest": "Al", "share": 0.3, "nitrogen": 0}, "what": "one periodic stack of amorphous Hf₀.₇Al₀.₃O₁.₈₅ and GaAs(001), with two interfaces", "formula": "Al14Ga48Hf33As40O99", "method": "A stack is periodic, with two abrupt interfaces on GaAs(001), and has no native oxide, interlayer, hydrogen or fixed charge. Both of the channel's faces end in Ga. The insulator has just enough extra anions to take the electrons of the faces' cut bonds. The insulator was melted and quenched between the faces by the learned potential PET-MAD, with every mass set to 25 u, under restraints that keep the channel whole, its back bonds free of anions, the anions apart and the film unpolarised. Then r²SCAN relaxed it for up to about eight steps at one k-point, with the channel's inner planes held, and lined up the two sides by the potentials at their atoms. The insulator's edges are medians over 6 cells of the glass alone, which PET-MAD quenched and r²SCAN relaxed. They are from PBE0 with 1/ε∞ of exact exchange, in one snapshot of PET-MAD's zero-point and 300 K vibrations. The channel's edges are HSE06's at r²SCAN's lattice, with the valence edge raised as spin–orbit coupling raises r²SCAN's. The code is our DFT code, but for the channel's lattice and spin–orbit shift and the glass's ε∞, which are VASP's.", "check_against_measurements": {"summary": "This method failed its check, against internal photoemission from one group on 12 channels and photoemission from seven groups on silicon. Between channels, a change in the insulator's conduction edge over the channel's valence edge was 0.68 eV off (root mean square), where 0.5 was allowed and predicting no change gives 0.70. A change of insulator was 0.69 eV off for electrons, against 0.64, and 0.87 for holes, against 0.92. Without silica, both were about twice as far off as predicting no change. Against internal photoemission, the conduction edges of insulators other than silica lay 0.5 eV too low on silicon, on average, and 0.5 eV too high on germanium. Barriers for holes were 0.7 eV too high on average, and Al₂O₃'s and HfO₂'s on silicon 0.9 to 2.3 eV too high. Nine of the alloy channels weren't compared, SiGe among them. The channel's gap, which the barrier for electrons subtracts, is unchecked, as are the density, the permittivity and the bonds.", "properties": {}}, "caveats": ["The potential feels no long-range field, and it sets where the ions near the interface end up, and so the interface's dipole. Melting eight pairs again in r²SCAN moved their mean barriers by up to 0.7 eV, and the standard errors leave that out.", "A stack has a gap if r²SCAN gives it over 0.3 eV at its one k-point. The others are averaged in, and the mean is unsound if they are the majority.", "By our own rule, a cell is partly crystallised if its cations' strongest Bragg peak is over half a perfect crystal's. Glassy ones have 0.15 to 0.4 of it, and some lie between.", "The hybrid's gaps of these glasses can miss those of real films by about 2 eV either way. Silica's is 9.9 eV against a measured 8.9 (Afanas'ev and Stesmans, 2000)."], "this_stack": {"electron_barrier_ev": 2.1, "hole_barrier_ev": 3.045, "r2scan_gap_at_one_k_point_ev": 1.754}, "mean_of_all_stacks": {"electron_barrier_ev": 2.149, "hole_barrier_ev": 2.997, "percent_with_a_gap": 100.0}, "partly_crystallised": false, "strongest_bragg_peak_of_the_cations": 0.171, "mean_atom_of_the_channel_faces": {"bonds_to_insulator_anions": 2.0, "bonds_to_insulator_cations": 0.0, "bonds_along_the_face": 0.0, "share_with_under_four_bonds": 0.0}, "largest_force_left_ev_angstrom": 0.092, "quench_ps": 13.8, "structure_from_learned_potential": {"lattice_angstrom": [[11.336, 0.0, 0.0], [0.0, 11.336, 0.0], [0.0, 0.0, 30.768]], "sites_fractional": [["Ga", 0.0183, 0.024, 0.4597], ["Ga", 0.2444, 0.2282, 0.4666], ["Ga", 0.9695, 0.4759, 0.4631], ["Ga", 0.273, 0.7727, 0.4588], ["Ga", 0.4828, 0.9957, 0.4715], ["Ga", 0.7541, 0.2837, 0.4604], ["Ga", 0.5146, 0.5128, 0.4618], ["Ga", 0.7287, 0.72, 0.4505], ["As", 0.1239, 0.3681, 0.4206], ["As", 0.3794, 0.1236, 0.418], ["As", 0.1237, 0.877, 0.4159], ["As", 0.3776, 0.6266, 0.4158], ["As", 0.6246, 0.3847, 0.4107], ["As", 0.869, 0.1316, 0.4189], ["As", 0.6177, 0.8816, 0.4185], ["As", 0.8773, 0.615, 0.4114], ["Ga", 0.0015, 0.2503, 0.3704], ["Ga", 0.2524, 0.002, 0.3694], ["Ga", 0.0005, 0.7494, 0.3685], ["Ga", 0.2473, 0.4974, 0.3716], ["Ga", 0.5002, 0.2507, 0.3693], ["Ga", 0.7476, 0.0004, 0.3708], ["Ga", 0.4999, 0.7529, 0.3693], ["Ga", 0.7508, 0.4993, 0.3651], ["As", 0.125, 0.125, 0.3224], ["As", 0.375, 0.375, 0.3224], ["As", 0.125, 0.625, 0.3224], ["As", 0.375, 0.875, 0.3224], ["As", 0.625, 0.125, 0.3224], ["As", 0.875, 0.375, 0.3224], ["As", 0.625, 0.625, 0.3224], ["As", 0.875, 0.875, 0.3224], ["Ga", 0.0, 0.0, 0.2763], ["Ga", 0.25, 0.25, 0.2763], ["Ga", 0.0, 0.5, 0.2763], ["Ga", 0.25, 0.75, 0.2763], ["Ga", 0.5, 0.0, 0.2763], ["Ga", 0.75, 0.25, 0.2763], ["Ga", 0.5, 0.5, 0.2763], ["Ga", 0.75, 0.75, 0.2763], ["As", 0.125, 0.375, 0.2303], ["As", 0.375, 0.125, 0.2303], ["As", 0.125, 0.875, 0.2303], ["As", 0.375, 0.625, 0.2303], ["As", 0.625, 0.375, 0.2303], ["As", 0.875, 0.125, 0.2303], ["As", 0.625, 0.875, 0.2303], ["As", 0.875, 0.625, 0.2303], ["Ga", 0.0, 0.25, 0.1842], ["Ga", 0.25, 0.0, 0.1842], ["Ga", 0.0, 0.75, 0.1842], ["Ga", 0.25, 0.5, 0.1842], ["Ga", 0.5, 0.25, 0.1842], ["Ga", 0.75, 0.0, 0.1842], ["Ga", 0.5, 0.75, 0.1842], ["Ga", 0.75, 0.5, 0.1842], ["As", 0.125, 0.125, 0.1382], ["As", 0.375, 0.375, 0.1382], ["As", 0.125, 0.625, 0.1382], ["As", 0.375, 0.875, 0.1382], ["As", 0.625, 0.125, 0.1382], ["As", 0.875, 0.375, 0.1382], ["As", 0.625, 0.625, 0.1382], ["As", 0.875, 0.875, 0.1382], ["Ga", 0.0092, 0.9994, 0.0894], ["Ga", 0.2416, 0.2512, 0.0891], ["Ga", 0.0025, 0.4971, 0.0904], ["Ga", 0.2468, 0.7597, 0.0877], ["Ga", 0.499, 0.998, 0.0921], ["Ga", 0.7497, 0.2491, 0.0924], ["Ga", 0.5003, 0.5037, 0.0913], ["Ga", 0.7561, 0.7428, 0.0934], ["As", 0.1104, 0.3721, 0.0377], ["As", 0.3702, 0.1205, 0.0455], ["As", 0.132, 0.8888, 0.037], ["As", 0.3812, 0.6324, 0.043], ["As", 0.6391, 0.3855, 0.046], ["As", 0.8693, 0.1199, 0.0452], ["As", 0.6307, 0.8678, 0.0497], ["As", 0.8788, 0.6204, 0.0453], ["Ga", 0.9398, 0.2661, 0.9928], ["Ga", 0.2622, 0.0295, 0.9826], ["Ga", 0.9915, 0.7546, 0.9988], ["Ga", 0.2565, 0.4998, 0.0002], ["Ga", 0.486, 0.2731, 0.0126], ["Ga", 0.773, 0.9612, 0.0021], ["Ga", 0.549, 0.7193, 0.0004], ["Ga", 0.7615, 0.5051, 0.9921], ["O", 0.7315, 0.7328, 0.696], ["O", 0.8013, 0.6545, 0.8882], ["O", 0.3644, 0.9792, 0.854], ["O", 0.3008, 0.2644, 0.9019], ["O", 0.5121, 0.1712, 0.8666], ["Hf", 0.224, 0.4182, 0.7017], ["O", 0.5376, 0.608, 0.6433], ["O", 0.4014, 0.0482, 0.6965], ["O", 0.3326, 0.5221, 0.6596], ["O", 0.0917, 0.2794, 0.7116], ["O", 0.0641, 0.2342, 0.5729], ["Hf", 0.6701, 0.7085, 0.5464], ["O", 0.5564, 0.5304, 0.7283], ["Hf", 0.3301, 0.1817, 0.8469], ["O", 0.7367, 0.2121, 0.8908], ["O", 0.7902, 0.2385, 0.7473], ["Hf", 0.0356, 0.1917, 0.8216], ["O", 0.619, 0.6308, 0.4849], ["O", 0.7971, 0.3708, 0.5931], ["Hf", 0.111, 0.8309, 0.6147], ["O", 0.8483, 0.8347, 0.9723], ["O", 0.2604, 0.4967, 0.5668], ["O", 0.1731, 0.3514, 0.6407], ["Hf", 0.4418, 0.5137, 0.5977], ["Al", 0.8124, 0.072, 0.9093], ["O", 0.1977, 0.1918, 0.7942], ["Hf", 0.0802, 0.2023, 0.6498], ["O", 0.9818, 0.9771, 0.5169], ["O", 0.1056, 0.6591, 0.9757], ["O", 0.2814, 0.5225, 0.9394], ["O", 0.623, 0.3348, 0.8066], ["O", 0.3964, 0.9997, 0.9443], ["O", 0.8011, 0.7709, 0.5016], ["Hf", 0.4561, 0.4204, 0.7784], ["O", 0.729, 0.0439, 0.8148], ["Al", 0.04, 0.6183, 0.7564], ["O", 0.0738, 0.7703, 0.733], ["Al", 0.6312, 0.7454, 0.6509], ["O", 0.47, 0.9985, 0.6169], ["O", 0.1903, 0.1, 0.6845], ["O", 0.9621, 0.6436, 0.8101], ["Al", 0.736, 0.4107, 0.5402], ["Hf", 0.7833, 0.0615, 0.7503], ["O", 0.7802, 0.5596, 0.5491], ["O", 0.2449, 0.7139, 0.5138], ["O", 0.8493, 0.3867, 0.9575], ["O", 0.689, 0.6353, 0.7985], ["O", 0.2186, 0.8742, 0.6669], ["Hf", 0.5008, 0.2776, 0.5392], ["Al", 0.613, 0.2967, 0.8642], ["O", 0.0505, 0.8528, 0.836], ["Hf", 0.5482, 0.0001, 0.8153], ["O", 0.6623, 0.1296, 0.6764], ["O", 0.6165, 0.9956, 0.7468], ["Hf", 0.3058, 0.0193, 0.6405], ["Hf", 0.711, 0.7725, 0.9203], ["O", 0.349, 0.3054, 0.7287], ["O", 0.7917, 0.0921, 0.5978], ["O", 0.4189, 0.1089, 0.7872], ["Hf", 0.4009, 0.3848, 0.9263], ["O", 0.0236, 0.7746, 0.5593], ["O", 0.8116, 0.3958, 0.8537], ["O", 0.8071, 0.4707, 0.6786], ["O", 0.7896, 0.8823, 0.5694], ["O", 0.5649, 0.7229, 0.8787], ["Al", 0.3075, 0.6526, 0.7859], ["O", 0.2935, 0.7671, 0.921], ["O", 0.5439, 0.412, 0.8914], ["Hf", 0.6124, 0.0129, 0.5772], ["O", 0.1616, 0.0894, 0.8631], ["Hf", 0.9311, 0.356, 0.7216], ["Hf", 0.4304, 0.6299, 0.6979], ["Al", 0.1908, 0.6511, 0.9284], ["Al", 0.8666, 0.3117, 0.903], ["Al", 0.1014, 0.693, 0.8362], ["O", 0.1358, 0.1129, 0.4873], ["O", 0.375, 0.8806, 0.4903], ["O", 0.2226, 0.9606, 0.7611], ["Al", 0.5577, 0.6951, 0.8222], ["O", 0.0278, 0.0063, 0.6095], ["O", 0.2393, 0.7187, 0.5967], ["O", 0.9192, 0.1733, 0.941], ["O", 0.9078, 0.2457, 0.6642], ["O", 0.0677, 0.4931, 0.7214], ["O", 0.8, 0.9102, 0.8884], ["Al", 0.0618, 0.1381, 0.9098], ["O", 0.5976, 0.194, 0.5908], ["O", 0.6707, 0.6309, 0.9694], ["O", 0.5138, 0.2431, 0.9534], ["O", 0.2383, 0.9367, 0.5776], ["O", 0.2989, 0.2379, 0.524], ["O", 0.9492, 0.0678, 0.7873], ["O", 0.9427, 0.0709, 0.8723], ["Al", 0.2109, 0.8405, 0.724], ["Hf", 0.7384, 0.2287, 0.6309], ["Hf", 0.8222, 0.5702, 0.8344], ["O", 0.506, 0.8008, 0.6818], ["O", 0.5308, 0.0822, 0.5203], ["O", 0.5811, 0.4364, 0.5653], ["Hf", 0.1246, 0.6117, 0.5547], ["O", 0.4449, 0.5913, 0.8072], ["O", 0.6722, 0.2842, 0.5127], ["Hf", 0.4329, 0.8443, 0.9009], ["O", 0.55, 0.8191, 0.952], ["O", 0.3292, 0.5211, 0.744], ["O", 0.3697, 0.3417, 0.8219], ["O", 0.0057, 0.5592, 0.6014], ["Hf", 0.851, 0.9469, 0.6286], ["O", 0.8129, 0.4616, 0.768], ["O", 0.1421, 0.0985, 0.9552], ["O", 0.5536, 0.8551, 0.5509], ["O", 0.8406, 0.8746, 0.7712], ["O", 0.1012, 0.6293, 0.8852], ["O", 0.9568, 0.3165, 0.7884], ["O", 0.957, 0.8071, 0.649], ["O", 0.162, 0.605, 0.7918], ["O", 0.8996, 0.6384, 0.7312], ["O", 0.0152, 0.2786, 0.8807], ["Hf", 0.1177, 0.0768, 0.5537], ["Hf", 0.2927, 0.1378, 0.7415], ["Hf", 0.2311, 0.3262, 0.5772], ["O", 0.4527, 0.3928, 0.4928], ["Hf", 0.7313, 0.5741, 0.7278], ["O", 0.6706, 0.9049, 0.6373], ["Hf", 0.8993, 0.8067, 0.7159], ["O", 0.854, 0.9801, 0.6942], ["O", 0.2347, 0.1465, 0.6048], ["O", 0.4714, 0.6547, 0.5587], ["O", 0.8487, 0.3934, 0.4897], ["O", 0.2643, 0.7664, 0.8264], ["Al", 0.7834, 0.3302, 0.7966], ["Hf", 0.3639, 0.7974, 0.552], ["O", 0.5759, 0.9606, 0.8816], ["Hf", 0.5443, 0.085, 0.9272], ["Hf", 0.561, 0.9824, 0.6862], ["Al", 0.9056, 0.8488, 0.5331], ["O", 0.3804, 0.3855, 0.9925], ["O", 0.7068, 0.0411, 0.953], ["O", 0.0562, 0.5459, 0.5038], ["O", 0.4014, 0.3331, 0.5937], ["Hf", 0.8878, 0.9357, 0.8311], ["O", 0.5206, 0.8349, 0.8035], ["O", 0.3226, 0.7392, 0.7361], ["Hf", 0.2115, 0.9321, 0.8255], ["Hf", 0.84, 0.5373, 0.6132], ["O", 0.7267, 0.6842, 0.6099]]}, "structure_after_r2scan": {"lattice_angstrom": [[11.336, 0.0, 0.0], [0.0, 11.336, 0.0], [0.0, 0.0, 30.768]], "sites_fractional": [["Ga", 0.0169, 0.0239, 0.4602], ["Ga", 0.2433, 0.2283, 0.467], ["Ga", 0.9678, 0.4743, 0.4638], ["Ga", 0.2713, 0.7741, 0.4588], ["Ga", 0.4833, 0.9946, 0.4719], ["Ga", 0.7529, 0.2826, 0.4612], ["Ga", 0.5111, 0.5107, 0.4617], ["Ga", 0.7277, 0.7198, 0.4515], ["As", 0.1222, 0.3677, 0.421], ["As", 0.3792, 0.124, 0.4186], ["As", 0.1226, 0.8779, 0.416], ["As", 0.3748, 0.6266, 0.4161], ["As", 0.6238, 0.3838, 0.4112], ["As", 0.8675, 0.1311, 0.4194], ["As", 0.6175, 0.8805, 0.4188], ["As", 0.877, 0.6157, 0.4125], ["Ga", 0.0005, 0.2495, 0.3705], ["Ga", 0.2524, 0.0022, 0.3696], ["Ga", 0.0001, 0.7492, 0.3686], ["Ga", 0.2459, 0.4968, 0.3714], ["Ga", 0.4998, 0.25, 0.3693], ["Ga", 0.7475, 0.9996, 0.3707], ["Ga", 0.4991, 0.7518, 0.3695], ["Ga", 0.7508, 0.4995, 0.3656], ["As", 0.125, 0.125, 0.3224], ["As", 0.375, 0.375, 0.3224], ["As", 0.125, 0.625, 0.3224], ["As", 0.375, 0.875, 0.3224], ["As", 0.625, 0.125, 0.3224], ["As", 0.875, 0.375, 0.3224], ["As", 0.625, 0.625, 0.3224], ["As", 0.875, 0.875, 0.3224], ["Ga", 0.0, 0.0, 0.2763], ["Ga", 0.25, 0.25, 0.2763], ["Ga", 0.0, 0.5, 0.2763], ["Ga", 0.25, 0.75, 0.2763], ["Ga", 0.5, 0.0, 0.2763], ["Ga", 0.75, 0.25, 0.2763], ["Ga", 0.5, 0.5, 0.2763], ["Ga", 0.75, 0.75, 0.2763], ["As", 0.125, 0.375, 0.2303], ["As", 0.375, 0.125, 0.2303], ["As", 0.125, 0.875, 0.2303], ["As", 0.375, 0.625, 0.2303], ["As", 0.625, 0.375, 0.2303], ["As", 0.875, 0.125, 0.2303], ["As", 0.625, 0.875, 0.2303], ["As", 0.875, 0.625, 0.2303], ["Ga", 0.0, 0.25, 0.1842], ["Ga", 0.25, 0.0, 0.1842], ["Ga", 0.0, 0.75, 0.1842], ["Ga", 0.25, 0.5, 0.1842], ["Ga", 0.5, 0.25, 0.1842], ["Ga", 0.75, 0.0, 0.1842], ["Ga", 0.5, 0.75, 0.1842], ["Ga", 0.75, 0.5, 0.1842], ["As", 0.125, 0.125, 0.1382], ["As", 0.375, 0.375, 0.1382], ["As", 0.125, 0.625, 0.1382], ["As", 0.375, 0.875, 0.1382], ["As", 0.625, 0.125, 0.1382], ["As", 0.875, 0.375, 0.1382], ["As", 0.625, 0.625, 0.1382], ["As", 0.875, 0.875, 0.1382], ["Ga", 0.0089, 0.9999, 0.0894], ["Ga", 0.241, 0.2512, 0.089], ["Ga", 0.0025, 0.4964, 0.0904], ["Ga", 0.2466, 0.7594, 0.0878], ["Ga", 0.4986, 0.9982, 0.0921], ["Ga", 0.7497, 0.2487, 0.0924], ["Ga", 0.5001, 0.5033, 0.0913], ["Ga", 0.7549, 0.7439, 0.0933], ["As", 0.108, 0.3692, 0.0377], ["As", 0.3684, 0.1185, 0.0457], ["As", 0.1318, 0.8888, 0.0373], ["As", 0.3804, 0.6317, 0.0434], ["As", 0.6382, 0.3842, 0.046], ["As", 0.8674, 0.1178, 0.0455], ["As", 0.6278, 0.8671, 0.0497], ["As", 0.8773, 0.6204, 0.046], ["Ga", 0.9362, 0.2643, 0.993], ["Ga", 0.2607, 0.0272, 0.9827], ["Ga", 0.9905, 0.7536, 0.9999], ["Ga", 0.2545, 0.498, 0.0018], ["Ga", 0.484, 0.2718, 0.0136], ["Ga", 0.7717, 0.9585, 0.0024], ["Ga", 0.5472, 0.7175, 0.0006], ["Ga", 0.7603, 0.5039, 0.9929], ["O", 0.73, 0.7322, 0.6958], ["O", 0.7949, 0.6507, 0.8886], ["O", 0.3615, 0.9806, 0.855], ["O", 0.2993, 0.2635, 0.903], ["O", 0.5099, 0.1695, 0.8666], ["Hf", 0.2204, 0.4207, 0.7018], ["O", 0.5314, 0.6139, 0.6426], ["O", 0.3983, 0.0512, 0.6974], ["O", 0.3301, 0.5226, 0.6601], ["O", 0.0901, 0.2819, 0.7121], ["O", 0.0628, 0.2349, 0.5739], ["Hf", 0.6594, 0.7035, 0.5461], ["O", 0.5527, 0.5307, 0.728], ["Hf", 0.327, 0.1834, 0.8474], ["O", 0.7329, 0.2101, 0.8917], ["O", 0.788, 0.2379, 0.7481], ["Hf", 0.0327, 0.1925, 0.8221], ["O", 0.6163, 0.6285, 0.4845], ["O", 0.7956, 0.3731, 0.5939], ["Hf", 0.1081, 0.8337, 0.6148], ["O", 0.8471, 0.8322, 0.9735], ["O", 0.2569, 0.4993, 0.5677], ["O", 0.1715, 0.3526, 0.641], ["Hf", 0.4368, 0.5152, 0.5974], ["Al", 0.8092, 0.07, 0.9097], ["O", 0.1948, 0.1943, 0.795], ["Hf", 0.0777, 0.2042, 0.6498], ["O", 0.9802, 0.9781, 0.5174], ["O", 0.1061, 0.6577, 0.9781], ["O", 0.2801, 0.5221, 0.9412], ["O", 0.6204, 0.3346, 0.8072], ["O", 0.396, 0.9987, 0.9453], ["O", 0.7927, 0.7732, 0.5036], ["Hf", 0.4512, 0.42, 0.7775], ["O", 0.7266, 0.0422, 0.8163], ["Al", 0.0361, 0.6203, 0.7578], ["O", 0.0706, 0.7707, 0.7335], ["Al", 0.6288, 0.749, 0.6511], ["O", 0.4696, 0.0004, 0.6187], ["O", 0.187, 0.1017, 0.6849], ["O", 0.9587, 0.6449, 0.8124], ["Al", 0.7344, 0.4097, 0.5407], ["Hf", 0.7808, 0.0608, 0.7513], ["O", 0.7764, 0.5595, 0.5493], ["O", 0.2394, 0.7171, 0.514], ["O", 0.8483, 0.385, 0.9584], ["O", 0.6855, 0.6365, 0.799], ["O", 0.2158, 0.8761, 0.6673], ["Hf", 0.4981, 0.2766, 0.5396], ["Al", 0.6096, 0.2958, 0.8645], ["O", 0.0495, 0.854, 0.8367], ["Hf", 0.5453, 0.0012, 0.8159], ["O", 0.6581, 0.1329, 0.6777], ["O", 0.6124, 0.9986, 0.748], ["Hf", 0.3043, 0.0218, 0.6412], ["Hf", 0.7066, 0.7711, 0.9201], ["O", 0.3455, 0.3077, 0.7294], ["O", 0.7919, 0.0988, 0.6007], ["O", 0.4141, 0.1092, 0.7877], ["Hf", 0.3988, 0.384, 0.9278], ["O", 0.0188, 0.7769, 0.5601], ["O", 0.809, 0.3939, 0.8543], ["O", 0.8046, 0.4727, 0.6789], ["O", 0.7877, 0.8941, 0.5704], ["O", 0.5609, 0.7216, 0.8788], ["Al", 0.3041, 0.6532, 0.7862], ["O", 0.2919, 0.7676, 0.9234], ["O", 0.5417, 0.4091, 0.8931], ["Hf", 0.6125, 0.0135, 0.5781], ["O", 0.1581, 0.0887, 0.8635], ["Hf", 0.9291, 0.3563, 0.7221], ["Hf", 0.4275, 0.632, 0.6979], ["Al", 0.1901, 0.6511, 0.9303], ["Al", 0.8628, 0.3098, 0.9035], ["Al", 0.0989, 0.6948, 0.8377], ["O", 0.1336, 0.1145, 0.4874], ["O", 0.3744, 0.88, 0.4904], ["O", 0.2191, 0.9614, 0.7613], ["Al", 0.5537, 0.6949, 0.8222], ["O", 0.0271, 0.0084, 0.6102], ["O", 0.2376, 0.7217, 0.597], ["O", 0.9157, 0.1707, 0.9418], ["O", 0.9055, 0.2473, 0.6654], ["O", 0.0644, 0.4958, 0.7226], ["O", 0.799, 0.9083, 0.8893], ["Al", 0.0584, 0.1359, 0.9101], ["O", 0.595, 0.1948, 0.5917], ["O", 0.6692, 0.6299, 0.9708], ["O", 0.5109, 0.2412, 0.9545], ["O", 0.2362, 0.9393, 0.5776], ["O", 0.2965, 0.2357, 0.5249], ["O", 0.9458, 0.0685, 0.7885], ["O", 0.9393, 0.0698, 0.8728], ["Al", 0.207, 0.842, 0.7239], ["Hf", 0.7337, 0.2336, 0.6322], ["Hf", 0.8177, 0.5691, 0.8345], ["O", 0.5056, 0.8027, 0.6838], ["O", 0.5293, 0.081, 0.5213], ["O", 0.5787, 0.4375, 0.5663], ["Hf", 0.1216, 0.6145, 0.5547], ["O", 0.4409, 0.592, 0.8072], ["O", 0.6693, 0.2839, 0.5135], ["Hf", 0.4292, 0.8434, 0.9008], ["O", 0.5466, 0.8165, 0.9524], ["O", 0.3243, 0.5234, 0.7445], ["O", 0.3684, 0.3431, 0.8223], ["O", 0.0029, 0.5638, 0.6022], ["Hf", 0.8503, 0.9518, 0.6294], ["O", 0.8086, 0.4618, 0.7686], ["O", 0.1385, 0.0941, 0.9555], ["O", 0.5497, 0.8547, 0.5535], ["O", 0.8383, 0.8751, 0.7716], ["O", 0.0997, 0.6333, 0.8871], ["O", 0.9539, 0.3167, 0.789], ["O", 0.955, 0.8103, 0.6499], ["O", 0.1582, 0.6076, 0.7931], ["O", 0.8944, 0.6405, 0.7342], ["O", 0.0122, 0.2775, 0.8817], ["Hf", 0.1174, 0.0785, 0.5538], ["Hf", 0.2886, 0.1392, 0.7419], ["Hf", 0.2287, 0.3277, 0.5775], ["O", 0.4488, 0.3938, 0.4944], ["Hf", 0.7283, 0.5742, 0.7278], ["O", 0.6699, 0.9072, 0.6388], ["Hf", 0.8962, 0.8067, 0.7159], ["O", 0.8498, 0.9813, 0.6955], ["O", 0.2335, 0.1488, 0.6056], ["O", 0.466, 0.6539, 0.5572], ["O", 0.8463, 0.3924, 0.4906], ["O", 0.2638, 0.7676, 0.8277], ["Al", 0.7802, 0.3299, 0.7968], ["Hf", 0.3601, 0.7999, 0.552], ["O", 0.5744, 0.9583, 0.8825], ["Hf", 0.5428, 0.0845, 0.9275], ["Hf", 0.5582, 0.9856, 0.6869], ["Al", 0.8996, 0.852, 0.534], ["O", 0.3782, 0.3843, 0.9942], ["O", 0.7047, 0.0396, 0.9539], ["O", 0.0536, 0.5406, 0.5056], ["O", 0.3981, 0.3345, 0.5943], ["Hf", 0.8853, 0.934, 0.8316], ["O", 0.5162, 0.8359, 0.805], ["O", 0.3185, 0.7407, 0.7365], ["Hf", 0.21, 0.9324, 0.8256], ["Hf", 0.8367, 0.5408, 0.6128], ["O", 0.7224, 0.6872, 0.6096]]}, "definitions": "The barrier for holes is the channel's valence edge less the insulator's, and that for electrons is the insulator's conduction edge less the channel's. By our own rule, the glass's valence edge passes over one filled level for every 20 anions, which in oxides usually puts it 0.2 to 0.7 eV under the highest, and with nitrogen can put it further. Its conduction edge passes over up to as many empty levels that are spread over fewer than ten atoms.", "run_times": ["r²SCAN and HSE06 on the channel's crystal in our DFT code (8 atoms): 46 s on 16 vCPUs (Intel Xeon).", "melt, quench and vibrations of the glass with PET-MAD, 6 runs (114 atoms): 2,317 to 2,909 s each on 4 vCPUs (AMD EPYC).", "r²SCAN relaxation of the glass in our DFT code, 6 runs (114 atoms): 196 to 564 s each on 16 vCPUs (AMD EPYC, Intel Xeon).", "levels of the glass in our DFT code, once with HSE06 and twice with dielectric-dependent PBE0, 6 runs (114 atoms): 466 to 752 s each on 16 vCPUs (AMD EPYC).", "melt and quench of the insulator on the channel with PET-MAD, 10 runs (234 atoms): 671 to 1,952 s each on 16 vCPUs (AMD EPYC, Intel Xeon).", "r²SCAN relaxation of the stack in our DFT code, 10 runs (234 atoms): 262 to 529 s each on 16 vCPUs (AMD EPYC, Intel Xeon)."]}